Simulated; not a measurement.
{"formula": "Be2SnGeP4", "space_group": "I-4", "property": "point defect", "of": {"defect": "C on P's site"}, "method": {"name": "DD-RSH-CAM supercell at one k-point, with the atoms held where r²SCAN left them after a search in PBEsol, and corrected for its size", "program": "VASP 6.6.1, with our DFT code for the band gap and the permittivities, and pydefect 0.10.1 for the correction", "known_error": "Four deep acceptors' levels were 0.4 to 1.2 eV deeper than measured."}, "notes": ["Charges from +1 to −1 were calculated, in a supercell of 48 atoms whose images lie 9.9 Å apart. There, at one mean-value k-point, away from Γ, VASP relaxed seven defect structures with PBEsol, and then, with r²SCAN, the best at each charge that the defect held. A relaxation stops, often at its first step in the second functional, once it is predicted to gain under 4 meV more in the first or 8 meV in the second, and that gain is counted. One that runs out of steps may have up to 50 meV left. The size correction (after Kumagai and Oba) uses a static permittivity of 11.3 to 11.4 by axis.", "Only the nearest neighbours are listed, so longer bonds may be left out.", "A shallow level's depth isn't the hybrid's own, since the model takes its mass and permittivity from the study in r²SCAN.", "The remaining notes are on the crystal's structure and ground state.", "The gap in r²SCAN is typically 20 to 30% too narrow, by our tests."], "structure": {"cell": {"a": 5.298, "c": 10.646}, "sites": [["Be", "2a", 0, 0, 0], ["Be", "2c", 0, 0.5, 0.25], ["Sn", "2b", 0, 0, 0.5], ["Ge", "2d", 0, 0.5, 0.75], ["P", "8g", 0.2121, 0.235, 0.1302]], "relaxed_in": "r²SCAN", "starting_structure": "a calculated one from the Open Quantum Materials Database"}, "values": {"host_band_gap_eV": 1.69, "stable_charges": [0, -1], "transition_levels": [{"charges": "0/-1", "above_valence_band_eV": 0.04, "below_conduction_band_eV": 1.65, "kind": "shallow acceptor"}]}, "ground_state": {"method": "r²SCAN", "program": "our DFT code", "energy_above_hull_meV_per_atom": 15, "magnetic_order": "none"}, "notes_on_the_results": {"notes": ["VASP then ran DD-RSH-CAM on two of the defect's structures and on the perfect cell, with the atoms held. Those are the states that were stable in r²SCAN or might become so, and the hybrid hasn't tested any other charge. The valence-band top is the perfect cell's highest level, moved by r²SCAN's step from its k-point to the true top, and the gap of 1.7 eV is DD-RSH-CAM's by our DFT code. These values leave out spin–orbit coupling, which narrows the ground state's gap by 0.03 eV. DD-RSH-CAM's share of exact exchange falls from 100% at short range to 10% at long range, which is the inverse of the crystal's electronic permittivity, and is half way between at 0.4 Å.", "As the Fermi level rises through the gap, the defect's charge goes from 0 to −1. (0/−1) is shallow: no deeper state of its hole was found, and a hydrogen-like model with a calculated band mass of 0.39 free-electron masses binds it by roughly 0.041 eV. No positive state was found to be stable in the gap.", "Counting from the valence-band top, the study from r²SCAN's energies, in HSE06's gap of 1.6 eV, has (0/−1) shallow, about 0.041 eV from the valence-band top by a hydrogen-like model.", "At a charge of −1, it has 2 Be at 1.86 Å, 1 Ge at 1.99 Å and 1 Sn at 2.18 Å, where P had 2 Be at 2.18 to 2.20 Å, 1 Ge at 2.35 Å and 1 Sn at 2.49 Å."]}, "run_times": {"this_property": ["Our DFT code, r²SCAN DFPT permittivity and Born charges with their ground state (8 atoms, 144 k-points, further k-points of its own for the field's response): 13 s on 16 vCPUs (AMD EPYC).", "Our DFT code, RPA@r²SCAN dielectric matrix at one q-point with its ground state (8 atoms, 9 k-points, 1,341 empty bands, 150 eV screening cutoff): 21 s on 16 vCPUs (AMD EPYC).", "Our DFT code, DD-RSH-CAM single point (8 atoms, 5×5×5 k-mesh): 48 s on 16 vCPUs (Intel Xeon).", "Our DFT code, DD-RSH-CAM's screened stand-in single point with band energies, 2 runs (8 atoms, 5×5×5 k-mesh): 73 s (bands at 3 k-points) and 81 s (bands at 1 k-point) on 16 vCPUs (Intel Xeon).", "Our DFT code, r²SCAN single point (8 atoms, 75 k-points): 8 s on 4 vCPUs (Intel Xeon Platinum 8259CL).", "Our DFT code, HSE06 single point with band energies, 2 runs (8 atoms, 5×5×5 k-mesh): 53 s (bands at 1 k-point) and 65 s (bands at 3 k-points) on 16 vCPUs (Intel Xeon).", "Our DFT code, r²SCAN single point with band energies (8 atoms, 128 k-points, bands at 4 k-points): 6 s on 4 vCPUs (AMD EPYC).", "Our DFT code, r²SCAN DFPT Γ-point phonons, permittivity and Born charges with their ground state (8 atoms, 144 k-points, further k-points of its own for the field's response): 26 s on 16 vCPUs (AMD EPYC).", "pydefect, finite-size charge corrections, 8 runs: 2 to 3 s each on 4 vCPUs (AMD EPYC), summing to 20 s.", "Its runs, timed or not, include those on the perfect crystal, and the semilocal search for the defect's structures."]}}